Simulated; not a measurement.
{"formula": "MgRhBi2", "space_group": "P-3m1", "property": "plasma frequency and Fermi velocity", "method": {"name": "r²SCAN", "program": "The DFT code and BoltzTraP2 26.3.1", "known_error": "In our tests on 28 metals, its plasma frequencies missed the measured ones by 13% in the median and were mostly too high, most of all in the magnets Fe and FeSn, at 1.7 and 2.6 times the measured."}, "notes": ["BoltzTraP2 interpolated the bands from 606 irreducible k-points. The sums over the Fermi surface are at 300 K, without spin–orbit coupling. The plasma frequency is Drude's, unscreened. All electrons are taken to have one mean free path λ, which isn't calculated. Correlations that make electrons heavier are left out."], "structure": {"cell": {"a": 4.469, "c": 5.54}, "sites": [["Mg", "1a", 0, 0, 0], ["Rh", "1b", 0, 0, 0.5], ["Bi", "2d", "1/3", "2/3", 0.2962]], "relaxed_in": "r²SCAN", "starting_structure": "a calculated one from the Alexandria database"}, "values": {"plasma_frequency_eV": 4.71, "rms_fermi_velocity_1e5_m_per_s": 7.29, "resistivity_times_mean_free_path_1e-16_ohm_m2": 17.2, "lowest_plasma_frequency_eV": 3.31, "highest_plasma_frequency_eV": 5.27, "resistivity_times_mean_free_path_along_best_axis_1e-16_ohm_m2": 13.8, "resistivity_times_mean_free_path_along_worst_axis_1e-16_ohm_m2": 33.3}, "ground_state": {"method": "r²SCAN", "program": "dft", "energy_above_hull_meV_per_atom": 11, "magnetic_order": "none"}, "notes_on_the_results": {"notes": ["The plasma frequency is 5.27 eV in the ab plane and 3.31 along c, with a root mean square of 4.71. On their own k-mesh, these sums have 0.38 states per eV and atom at the Fermi level.", "The resistivity times λ is 13.8 × 10⁻¹⁶ Ω m² in the ab plane and 33.3 along c, with a harmonic mean of 17.2."]}, "run_times": {"this_property": ["r²SCAN single point with band energies, 4 runs (4 atoms, 525 k-points): from 10 s (bands at 101 k-points) to 15 s (bands at 320 k-points) on 4 vCPUs (AMD EPYC), summing to 51 s.", "r²SCAN single point with band energies (4 atoms, 525 k-points, bands at 606 k-points): 10 s on 16 vCPUs (AMD EPYC).", "BoltzTraP2, band interpolation and Boltzmann transport, 3 runs (4 atoms, 3 bands): from 6 s (231 irreducible k-points) to 7 s (101 irreducible k-points) on 4 vCPUs (AMD EPYC), summing to 19 s.", "Together these used 7.3 vCPU-minutes."]}}